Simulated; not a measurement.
{"formula": "Mg4CuAu2", "space_group": "R-3m", "property": "relaxed structure and formation energy", "method": {"name": "r²SCAN", "program": "our DFT code", "known_error": "On alloys and other crystals with few anions or none in our tests, it missed measured formation enthalpies by 0.05 eV per atom and volumes by 1.5% on average. Its competing phases and elements may have used any of our builds. Put on one zero, their energies agreed within 0.13 meV per atom in nine of ten, but about one magnetic run in fifty ended in another state."}, "notes": ["A learned potential took the relaxation's first steps, and DFT finished it. No distortion of lower symmetry was looked for, except any that an order of spins or orbitals brings, so the crystal may be unstable against one.", "The values with spin–orbit coupling rest on a further run, with no atom moved. All the others leave it out. In our tests on six compounds, our DFT code and VASP differed by 0.01 eV per atom on average in the coupling's effect on the formation energy.", "The hull is built from a list of measured and predicted phases of these elements, in the same method. Most of those were relaxed by a learned potential and then loosely by DFT, which in a few left the potential's cell as it was.", "In our tests the cohesive energies of 22 transition metals missed by 0.4 eV per atom on average, and a compound carries its elements' errors in proportion.", "The states at the Fermi level are averaged over about 0.1 eV.", "A label such as Mg1 counts that element's sites, in the structure's order.", "The formation energy is relative to hcp Mg, fcc Cu and fcc Au.", "Our list of phases has no other structure of this formula, so none was compared."], "values": {"formation_energy_eV_per_atom": -0.422, "energy_above_hull_meV_per_atom": 25, "cohesive_energy_eV_per_atom": 2.93, "band_gap_eV": 0.0, "states_at_fermi_level_per_eV_per_atom": 0.28, "unenhanced_sommerfeld_coefficient_mJ_per_K2_per_mol_of_atoms": 0.66, "density_g_per_cm3": 7.14, "volume_Å3_per_atom": 18.43, "magnetic_order": "none", "formation_energy_with_spin_orbit_eV_per_atom": -0.438, "band_gap_with_spin_orbit_eV": 0.0, "states_at_fermi_level_with_spin_orbit_per_eV_per_atom": 0.28, "dimensions_of_bonding": 3, "is_polar": false, "nearest_neighbours_Å": {"Mg–Au": 2.72, "Mg–Cu": 2.76}, "neighbours": {"Mg1": "4 Au (1 at 2.75 and 3 at 2.81 Å), 1 Cu at 2.76 Å and 6 Mg (3 at 3.14 and 3 at 3.16 Å)", "Mg2": "4 Au (3 at 2.72 and 1 at 2.73 Å), 3 Cu at 2.80 Å and 3 Mg at 3.16 Å", "Cu": "8 Mg (2 at 2.76 and 6 at 2.80 Å) and 6 Au at 3.14 Å", "Au": "8 Mg at 2.72 to 2.81 Å and 3 Cu at 3.14 Å"}, "lowest_mixture_of_other_formulas": [{"formula": "Mg5Au3", "space_group": "I4/mcm", "share_of_atoms": 0.571, "formation_energy_eV_per_atom": -0.542, "structure_is_from": "Alexandria"}, {"formula": "MgCu2", "space_group": "Fd-3m", "share_of_atoms": 0.214, "formation_energy_eV_per_atom": -0.126, "structure_is_from": "the Materials Project"}, {"formula": "Mg2Au", "space_group": "Pnma", "share_of_atoms": 0.214, "formation_energy_eV_per_atom": -0.512}], "energy_above_that_mixture_meV_per_atom": 25}, "structure": {"cell": {"a": 4.536, "c": 21.72}, "sites": [["Mg", "6c", 0, 0, 0.127], ["Mg", "6c", 0, 0, 0.3791], ["Cu", "3a", 0, 0, 0], ["Au", "6c", 0, 0, 0.2534]], "relaxed_in": "r²SCAN", "before_relaxation": {"source": "a calculated one from the Alexandria database", "space_group": "R-3m", "cell": {"a": 4.605, "c": 21.755}, "sites": [["Mg", "6c", 0, 0, 0.1269], ["Mg", "6c", 0, 0, 0.3797], ["Cu", "3a", 0, 0, 0], ["Au", "6c", 0, 0, 0.2529]]}}, "notes_on_the_results": {"notes": ["No lower state came from starting with parallel spins."]}, "run_times": {"relaxation_and_ground_state": ["The learned potential PET-MAD, first guess at the structure, which DFT may not use (7 atoms): 15 s on 4 vCPUs (AMD EPYC).", "Our DFT code, r²SCAN single point, 5 runs (7 atoms): from 8 s (108 k-points, spin-polarised) to 16 s (864 k-points) on 4 vCPUs (AMD EPYC), summing to 52 s.", "Our DFT code, r²SCAN relaxation (7 atoms, 320 k-points, 4 steps): 14 s on 4 vCPUs (AMD EPYC).", "Our DFT code, r²SCAN single point with band energies (7 atoms, 392 k-points, bands at 180 k-points): 19 s on 4 vCPUs (AMD EPYC).", "Our DFT code, r²SCAN single point with density of states (7 atoms, 196 k-points, 1,568-point k-mesh for the density of states): 11 s on 4 vCPUs (AMD EPYC).", "Our DFT code, r²SCAN+SOC single point with density of states (7 atoms, 196 k-points, 1,568-point k-mesh for the density of states): 18 s on 16 vCPUs (AMD EPYC).", "Together these used 12 vCPU-minutes."]}}